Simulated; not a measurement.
{"formula": "RbPuVS4", "space_group": "P2_1/m", "property": "magnetic ordering temperature, exchange couplings and magnons", "method": {"name": "r²SCAN linear response, with a classical Monte Carlo", "program": "The DFT code and UppASD 6.0.2", "known_error": "On insulators it came within a fifth of the measured ordering temperature for 10 of 16 in our first test, but within a quarter for only 3 of 11 in a second, where it gave 0.5 to 5 times the measured one."}, "notes": ["These values belong to the calculated collinear order, which may well not be the real one, and another order would have others.", "The spins are turned slightly, with all the electrons free to relax, and the energy is mapped on E = −Σ J e·e over pairs of unit vectors, so a positive J favours parallel spins.", "The response is on a k-mesh of 280 points, with 152 empty bands and a smearing of 0.1 eV.", "The Curie–Weiss temperature is much rougher than an ordering temperature, and can have the wrong sign where couplings compete.", "The remaining notes are on the crystal's structure and ground state.", "A partly filled 5f shell has several states in r²SCAN, and a calculation can end in one that is up to 0.1 eV per atom above the lowest, with another gap and another ranking of the magnetic orders.", "r²SCAN puts the filled 5f levels of plutonium too high and the empty ones too low, so the real gap may be much wider than r²SCAN's.", "r²SCAN+rVV10 can choose the wrong magnetic order, or give one to a crystal that really has none."], "caution": "Some of these results are doubtful; see the notes after them.", "values": {"curie_temperature_K": null}, "structure": {"cell": {"a": 6.498, "b": 6.543, "c": 8.932, "beta": 108.62}, "sites": [["Rb", "2e", 0.2369, 0.25, 0.4389], ["Pu", "2e", 0.2718, 0.25, 0.9462], ["V", "2e", 0.7203, 0.25, 0.8281], ["S", "2e", 0.9226, 0.25, 0.0723], ["S", "2e", 0.9139, 0.25, 0.6679], ["S", "4f", 0.4917, 0.5077, 0.7916]], "relaxed_in": "r²SCAN+rVV10", "starting_structure": "a calculated one from the Alexandria database"}, "ground_state": {"method": "r²SCAN+rVV10", "program": "dft", "energy_above_hull_meV_per_atom": 58, "magnetic_order": "ferromagnetic", "kind_of_order_is_decided_in_this_method": false}, "notes_on_the_results": {"notes": ["Because of the f moments of Pu, none of the figures below is given as a value.", "In this calculation it is an insulator, with a gap of 0.19 eV. That is judged on a k-mesh, between whose points so narrow a gap may close. Its spins are Pu 5.19 and V 0.81 μB, with what they induce around them. Spin–orbit coupling is left out, and the functional describes the f moments of Pu badly, so what follows may be far from the truth.", "The chief couplings in meV, each with the first atom's number of such neighbours: Pu–V +56.8 (2 at 3.40 Å), +12.7 (2 at 3.83 Å); Pu–Pu +2.2 (2 at 4.31 Å); V–V +3.0 (2 at 5.12 Å), +7.2 (2 at 6.50 Å), +0.17 (2 at 6.52 Å).", "All of one atom's couplings add up to: Pu +137, V +164 meV. The model fades them out between 7 and 14 Å, and each sum is of the faded ones, though the chief couplings are given whole.", "In the model this order is stable against every small turn, so no spiral, canting or other order lies lower.", "In a classical Monte Carlo (UppASD) it orders at 221 K, against 584 K in mean field. In one direction its order has next to no stiffness, since its layers or chains are hardly coupled or since couplings cancel, and a lone layer or chain of such spins never quite orders. So the Monte Carlo's figure is only an estimate: the temperature at which the order spreads across the finite sample that was simulated, or across one of its layers. Whether and where the real crystal orders would depend on its anisotropy and on quantum fluctuations, which are left out. The Curie–Weiss temperature is +157 K for these classical spins.", "Magnons, by UppASD's linear spin-wave theory without anisotropy: their band is 451 meV wide, and the stiffness D of ħω = Dq² is 73 meV Å², the geometric mean of three principal values that run from 6.0 to 470. That is an exchange stiffness A of 0.98 pJ/m.", "With the same couplings, quantum spins that all had one S would have mean-field and Curie–Weiss temperatures (S + 1)/S times as large as these classical ones. But the model's moments differ in size, and if the real spins do too, no such factor holds.", "The remaining notes are on the crystal's structure and ground state.", "The ground state's moments on plutonium are the spins alone, without the orbital moments that spin–orbit coupling brings. The real moments on plutonium, and their order, may be quite different, or they may vanish.", "The magnetic order is undecided, since the states that were compared may fill their orbitals differently."]}, "run_times": {"this_property": ["r²SCAN single point (14 atoms, 48 k-points, spin-polarised, light settings): 76 s on 4 vCPUs (Intel Xeon).", "r²SCAN single point with exchange couplings (14 atoms, 280 k-points, spin-polarised): 31 min on 16 vCPUs (AMD EPYC).", "UppASD, classical Heisenberg Monte Carlo temperature scan with the model's ground state and spin waves (4 spins and 250 couplings per cell, supercells of some thousands of spins): 21 s on 16 vCPUs (Intel Xeon).", "Together these used 8.5 vCPU-hours."]}}